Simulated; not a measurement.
{"formula": "BaTc2F11", "space_group": "I4/mcm", "property": "Bader charges", "method": {"name": "r²SCAN, with Bader's analysis of the density", "program": "our DFT code", "known_error": "In our tests on over 100 crystals, our DFT code's and VASP's mean charges of an element differed by 0.01 e in the median, and by about 0.3 e at most, in perchlorates, where our DFT code's match a calculation with all the electrons."}, "notes": ["Sites are numbered by element in the order of the structure's list, and are given only where an element's atoms differ by 0.05 e or more.", "A Bader charge is not an oxidation state: in a salt it's usually smaller, and in an alloy it also counts how the atoms share the space.", "Our own script averages the atoms' charges, and gives any maximum of the density on a bond between two like atoms of a non-metal or metalloid to those atoms.", "The remaining notes are on the crystal's structure and ground state.", "r²SCAN can choose the wrong magnetic order, or give one to a crystal that really has none."], "caution": "The crystal's structure or ground state is in some doubt; see the notes after the results.", "values": {"mean_charges_e": {"Ba": 1.8, "Tc": 2.59, "F": -0.63}, "charges_of_unlike_sites_e": {"F1": -0.65, "F2": -0.54, "F3": -0.66}, "mean_basin_volumes_Å3": {"Ba": 25.0, "Tc": 9.9, "F": 15.3}}, "structure": {"cell": {"a": 9.171, "c": 11.299}, "sites": [["Ba", "4a", 0, 0, 0.25], ["Tc", "8h", 0.1549, 0.6549, 0], ["F", "4d", 0, 0.5, 0], ["F", "8h", 0.2955, 0.7955, 0], ["F", "32m", 0.0523, 0.2402, 0.3802]], "relaxed_in": "r²SCAN", "starting_structure": "a calculated one from the Alexandria database"}, "ground_state": {"method": "r²SCAN", "program": "our DFT code", "energy_above_hull_meV_per_atom": 17, "magnetic_order": "antiferromagnetic"}, "notes_on_the_results": {"notes": ["The basins leave out 11% of the cell, where the density is under 0.001 electrons per bohr³.", "The remaining notes are on the crystal's structure and ground state.", "In its magnetic order, a distortion shifts atoms by up to 0.01 Å, which is averaged out in the structure that is given.", "Without a U, the gap in r²SCAN of a compound with moments on an open d shell can be several times too narrow."]}, "run_times": {"this_property": ["Our DFT code, r²SCAN single point with Bader charges (56 atoms, 48 k-points, spin-polarised): 3.0 min on 16 vCPUs (Intel Xeon)."]}}